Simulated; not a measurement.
{"formula": "Sc5Zr4Zn", "space_group": "P4/mmm", "property": "magnetic ground state among collinear orders", "method": {"name": "r²SCAN", "program": "dft", "known_error": "On metals with no moment on V to Ni or in an f shell in our tests, it told rightly whether a magnet has a net moment or is an antiferromagnet in 4 of 7, gave moments to 7 of 18 that have no magnetic order, and made weak magnets' moments several times too large. Its competing phases and elements may have used any of our builds. Put on one zero, their energies agreed within 0.13 meV per atom in nine of ten, but about one magnetic run in fifty ended in another state."}, "notes": ["The moments are spins alone, and a site's is that within a sphere whose radius is about 0.4 of its atom's shortest bond.", "A label such as Sc1 counts that element's sites, in the structure's order."], "caution": "Some of these results are doubtful; see the notes after them.", "structure": {"cell": {"a": 3.225, "c": 21.858}, "sites": [["Sc", "1a", 0, 0, 0], ["Sc", "2g", 0, 0, 0.2089], ["Sc", "2g", 0, 0, 0.4179], ["Zr", "2h", 0.5, 0.5, 0.1049], ["Zr", "2h", 0.5, 0.5, 0.3151], ["Zn", "1d", 0.5, 0.5, 0.5]], "relaxed_in": "r²SCAN", "starting_structure": "a calculated one from the Alexandria database"}, "values": {"magnetic_order": "ferrimagnetic", "kind_of_order_is_decided_in_this_method": false, "net_moment_μB_per_formula_unit": 0.05, "magnetisation_T": 0.003, "site_moments_μB": {"Sc1": 0.23, "Sc2": -0.19, "Sc3": 0.08}, "spin_polarisation_at_fermi_level_percent": -18, "list_of_orders": [{"order": "the ground state's order (spins opposed in all of the Sc1–Sc2 pairs at 4.57 Å and none of the Sc2–Sc2 pairs at 12.73 Å)", "energy_meV_per_magnetic_atom": 0}, {"order": "spins opposed in all of the Sc1–Sc2 pairs at 4.57 Å and all of the Sc2–Sc2 pairs at 12.73 Å", "energy_meV_per_magnetic_atom": 0.8}, {"order": "no moments", "energy_meV_per_magnetic_atom": 4.7}]}, "ground_state": {"method": "r²SCAN", "program": "dft", "energy_above_hull_meV_per_atom": 56}, "notes_on_the_results": {"notes": ["Another order lies about as low in the rougher runs, and the net moment is small, so the kind of order isn't decided.", "By their coarse meshes of k-points, the list's energies can be several meV off.", "The polarisation is averaged over about 0.1 eV, and is negative since it favours the minority spin.", "Spins are parallel out to 3.22 Å, and opposed in all of the Sc1–Sc2 pairs at 4.57 Å and in all at 5.59 Å. DFT often gives a metal weak moments that the real one lacks, so this one's may not be real.", "This is the lowest state found from 14 collinear starts. The list's distances and energies, per magnetic atom, are from rougher runs with fewer k-points, on the structure relaxed from parallel spins. Some spins of a parallel start turned over by themselves, so there is no relaxed parallel state to compare with. The atoms that count as magnetic here are 3/5 of the Sc."]}}